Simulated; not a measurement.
{"material": "amorphous Al₅₃B₃₉Li₈ oxide", "family": "silicate glasses and oxynitrides", "design": {"base": "Al", "second": "B", "second_percent": 39, "third": "Li", "third_percent": 8, "fourth": null, "fourth_percent": 0, "nitrogen": 0}, "nominal_atomic_percent": {"Al": 21.9, "B": 16.12, "Li": 3.31, "O": 58.68}, "method": "The learned potential PET-MAD-S 1.6 cooled 6 melts of about 100 atoms (starting temperature 3100 to 3500 K) at 86 to 96 K/ps, with its pressure corrected to DFT's, to 45% of their starting temperature, and then to 300 K in a few ps. r²SCAN+rVV10 then relaxed each glass's atoms and volume at 0 K. Springs kept the hot anions from pairing. So fast a quench leaves more disorder than a real glass has, and the composition may really crystallise or unmix. VASP then calculated the cells in r²SCAN+rVV10 at one k-point, without spin. A cell counts as relaxed if no force is over 0.15 eV/Å. A learned potential proposes how the ions follow a strain or a field, and directions in which it slides are pinned. That can leave one cell's modulus a fifth too high. The moduli are Voigt's averages, an upper bound. Neighbours are counted within 1.32 times the cation's usual distance to its three nearest anions, and their means are over the cations. The mean bond length averages each kind of bond's median. The formation energy is from the elements' crystals and molecules, whose runs had their own cutoff and k-meshes, with no correction. The electrons' responses are plain r²SCAN's. The spectrum is of independent electrons on a finer mesh, with the empty bands raised by HSE06's shift. Tauc's line is fitted where α is 30,000 to 200,000 per cm, and no gap is given where it ends well below the cells' lowest transitions. The index is at 633 nm, from ε∞ in a finite field, with that spectrum's dispersion.", "check_against_measurements": {"summary": "Against measurements on dense films and bulk glasses of oxides and oxynitrides, this method's mean error, and its root-mean-square error in a change, were: density 1% low and 5% (45 cases); Young's modulus 18% low and 21% (29 cases); index 1% high and 3% (34 cases); dielectric constant κ 3% low and 37% (76 cases); Tauc gap 13% low and 23% (31 cases, and 1 with no value). Over amorphous materials of all sorts, they were 1% high and 2% for 50 bond lengths, and 1% high and 13% for 53 coordination numbers. No formation energy or thermal conductivity was compared.", "properties": {"density": {"bar": "met", "least_change_taken_as_resolved": "12%"}, "Young's modulus": {"bar": "missed, with an error in a change of 21% (23% among films), against a bar of 11% and 64% for predicting no change", "least_change_taken_as_resolved": "26%"}, "refractive index": {"bar": "missed, with an error in a change of 4.1% among films, against a bar of 3.5% and 19% for predicting no change", "least_change_taken_as_resolved": "7%"}, "dielectric constant κ": {"bar": "missed, with an error in a change of 37% (45% among films), against a bar of 15% and 90% for predicting no change", "least_change_taken_as_resolved": "57%"}, "Tauc gap": {"bar": "missed, with an error in a change of 23%, against a bar of 9% and 39% for predicting no change", "least_change_taken_as_resolved": "26%"}, "mean bond length": {"bar": "missed, with an error in a change of 2.7% among films, against a bar of 2% and 22% for predicting no change", "least_change_taken_as_resolved": "4%"}, "mean coordination number": {"bar": "missed, with an error in a change of 13% (15% among films), against a bar of 10% and 69% for predicting no change", "least_change_taken_as_resolved": "17%"}}}, "density_g_per_cm3": {"mean": 2.612, "standard_error": 0.024, "cells": 6}, "youngs_modulus_gpa": {"mean": 93.707, "standard_error": 5.839, "cells": 6}, "refractive_index": {"mean": 1.594, "standard_error": 0.005, "cells": 4}, "static_dielectric_constant": {"mean": 6.673, "standard_error": 0.221, "cells": 4}, "tauc_gap_ev": {"mean": 6.511, "standard_error": 0.061, "cells": 4}, "mean_coordination": {"mean": 3.944, "standard_error": 0.039, "cells": 6}, "mean_bond_length_angstrom": {"mean": 1.691, "standard_error": 0.004, "cells": 6}, "formation_energy_ev_per_atom": {"mean": -2.902, "standard_error": 0.004, "cells": 6}, "reuss_lower_bound_on_youngs_modulus_gpa": 79.28, "neighbours": {"Al": {"O": {"number": 4.534, "median_distance_angstrom": 1.802}}, "B": {"O": {"number": 3.082, "median_distance_angstrom": 1.377}}, "Li": {"O": {"number": 4.25, "median_distance_angstrom": 2.017}}, "O": {"Al": {"number": 1.688, "median_distance_angstrom": 1.802}, "B": {"number": 0.849, "median_distance_angstrom": 1.377}, "Li": {"number": 0.241, "median_distance_angstrom": 2.017}}}, "spectrum": {"note": "Near and below the gap it includes the defect states that so fast a quench leaves.", "photon_energy_ev": [5.5, 6.0, 6.5, 7.0, 7.5, 8.0, 8.5, 9.0, 9.5], "epsilon_2": [0.0, 0.004, 0.023, 0.084, 0.202, 0.354, 0.595, 0.892, 1.352]}, "notes_on_the_results": {"remarks": ["HSE06's highest filled and lowest empty levels at Γ, which may be a defect's, lie 5.82, 5.79, 6.26, 5.94 eV apart in the cells. It puts the six levels on each side of the gap 1.17 eV further apart, on average, than r²SCAN does.", "Tauc's line is fitted to the cells' mean r²SCAN spectrum of independent electrons, raised by that much, where α is 30,000 to 200,000 cm⁻¹. α first reaches 10,000 cm⁻¹ at 6.80 eV and 100,000 cm⁻¹ at 8.25 eV.", "The cells' own indices are 1.586, 1.605, 1.583, 1.602, and those cells' mean density is 2.622 g/cm³."]}, "run_times": ["melt and quench on the learned potential PET-MAD-S 1.6 (with VASP's single points, to correct its pressure), 6 runs (97 to 102 atoms): 5,328 to 11,191 s each on 4 vCPUs (AMD EPYC).", "r²SCAN+rVV10 relaxation in VASP, 6 runs (97 to 102 atoms): 244 to 398 s each on 16 vCPUs (AMD EPYC, Intel Xeon).", "r²SCAN response to a field in VASP, 4 runs (97 to 102 atoms): 649 to 1,079 s each on 16 vCPUs (AMD EPYC).", "r²SCAN+rVV10 force constants in VASP, 4 runs (97 to 102 atoms): 306 to 561 s each on 16 vCPUs (AMD EPYC, Intel Xeon).", "r²SCAN+rVV10 elastic constants in VASP, 6 runs (97 to 102 atoms): 533 to 837 s each on 16 vCPUs (AMD EPYC, Intel Xeon).", "HSE06 levels in VASP, 4 runs (97 to 102 atoms): 81 to 112 s each on 16 vCPUs (AMD EPYC, Intel Xeon).", "r²SCAN optical spectrum in VASP, 4 runs (97 to 102 atoms): 265 to 402 s each on 16 vCPUs (AMD EPYC, Intel Xeon)."]}